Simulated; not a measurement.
{"formula": "Na3Pm2YSe6", "space_group": "C2/m", "property": "refractive index and optical absorption", "method": {"name": "r²SCAN+rVV10 by independent particles, moved to HSE06's gap, without excitons, local fields, phonons or spin–orbit coupling", "program": "our DFT code", "known_error": "We have no test with 4f electrons held in the core, and in our tests on 54 other crystals with direct gaps over 1.2 eV, it missed the refractive index measured below the gap by 3% on average."}, "notes": ["The 4f electrons of Pm are held in the core, so every transition from or to them is missing, and the real crystal can absorb light below these onsets.", "The onsets share the error of HSE06's gap. In our tests on six semiconductors with 4f electrons in the core, HSE06's gap was narrower than the measured one, mostly an edge of absorption, by 0.35 eV on average and by up to 0.6.", "Coordinates of k are in the reciprocal axes of the conventional cell.", "The remaining notes are on the crystal's structure and ground state.", "Pm is calculated as trivalent, with its 4f electrons held in the core, so their moment and levels are left out. Its PAW file is pslibrary's, regenerated with an added f projector that was set by agreement with VASP.", "The gap in r²SCAN+rVV10 is usually too narrow, but the 4f levels that are left out, above all Pr's and Tb's, can really lie inside a wide gap, and make the real one narrower still."], "structure": {"cell": {"a": 7.244, "b": 12.549, "c": 7.286, "beta": 109.36}, "sites": [["Na", "2a", 0, 0, 0], ["Na", "4g", 0, 0.3326, 0], ["Pm", "4h", 0, 0.1665, 0.5], ["Y", "2d", 0, 0.5, 0.5], ["Se", "4i", 0.2517, 0, 0.7367], ["Se", "8j", 0.2427, 0.3363, 0.7371]], "relaxed_in": "r²SCAN+rVV10", "starting_structure": "a calculated one from the Alexandria database"}, "values": {"refractive_index_at_long_wavelengths": 2.38, "electronic_permittivity": 5.65, "refractive_index_at_589_nm": 2.54, "refractive_index_at_589_nm_by_polarisation": {"perpendicular to the ab plane": 2.42, "along a": 2.6, "along b": 2.6}, "birefringence_at_long_wavelengths": 0.132, "birefringence_at_589_nm": 0.179, "abbe_number": 10, "onset_of_direct_absorption_at_1_per_μm_eV": 3.41, "onset_above_band_gap_eV": 0.84, "onset_of_direct_absorption_at_10_per_μm_eV": 3.49, "direct_absorption_at_589_nm_per_μm": 0, "efficiency_of_an_ideal_solar_cell_0.5_μm_thick_by_direct_absorption_percent": 1.4}, "ground_state": {"method": "r²SCAN+rVV10", "program": "our DFT code", "energy_above_hull_meV_per_atom": 2, "magnetic_order_without_4f_moments": "none"}, "notes_on_the_results": {"notes": ["Every transition is moved up by 0.49 eV, which makes the least direct gap 3.00 eV, as in HSE06. The band gap in HSE06 is 2.57 eV, and without phonons nothing is absorbed between the two.", "The transition across r²SCAN+rVV10's least direct gap, at the zone-boundary point k = (0.5, 0.5, −0.5), is forbidden or nearly so: its Kane energy 2|p|²/m is under 0.01 eV. The first transition at that point whose mean Kane energy is 1 eV or more lies 0.46 eV higher.", "Direct absorption that is under 1 per μm, but can still matter in a thick piece, begins at the least direct gap of 3.00 eV.", "The polarisations' onsets lie close together: their spread, from where one reaches 1 per μm to where all do, is 0.02 eV.", "Up to 10 eV, the mean ε₂, smoothed by 0.1 eV, has peaks of 11 at 3.9 eV and 10 at 6.4 eV.", "Sunlight (AM1.5G) offers 5.4 mA/cm² above the band gap of 2.57 eV, of which a film 500 nm thick on a mirror, with no reflection at its front, absorbs 0.7 by direct transitions. With only the radiative loss of a perfect absorber with that gap, a film's efficiency would be 1.4%. With so indirect a gap a real film also absorbs with a phonon's help, as silicon does, and could be far more efficient."]}, "run_times": {"this_property": ["Our DFT code, HSE06 single point with band energies (12 atoms, 36 k-points, bands at 4 k-points): 2.2 min on 16 vCPUs (Intel Xeon).", "Our DFT code, r²SCAN+rVV10 single point with independent-particle optics (12 atoms, 4×4×4 k-mesh, 150 bands, k·p interpolation between the k-points): 1.9 min on 4 vCPUs (Intel Xeon).", "Our DFT code, r²SCAN+rVV10 single point with independent-particle optics (12 atoms, 4×4×4 k-mesh, 1 k-point for the optics, 40 empty bands): 55 s on 4 vCPUs (Intel Xeon).", "Together these used 47 vCPU-minutes."]}}